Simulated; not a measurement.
{"formula": "Mn3Pt5", "space_group": "Cmmm", "property": "magnetic moments under pressure", "method": {"name": "r²SCAN, from cells of slightly less and more volume with the shape and atoms relaxed, at 0 K", "program": "dft", "known_error": "In our tests of r²SCAN on three strongly magnetic metals, the net moment's fall with pressure was within 12% of the measured one in two of them, but three times too small in YFe₂, and in 29 crystals whose d ln m/d ln V was 1 or more, another meta-GGA found no magnetic order in half, and typically differed by a factor of two in the rest."}, "notes": ["r²SCAN can give V, Cr or Mn moments that are too large, or that the real metal lacks, and may then make it far too soft. In one test, on ten metals in which a third or more of the atoms were of those elements and had at least 1 μB, three bulk moduli were 24 to 43% below the measured ones, and the rest within 18%.", "The values leave out spin–orbit coupling.", "The remaining notes are on the crystal's structure and ground state.", "r²SCAN can give a metal moments that are too large, or that the real one lacks, and can choose the wrong order.", "r²SCAN's large moments on Mn made several metals' volumes over 5% too large in our tests."], "values": {"log_moment_slope_with_log_volume": 0.4, "hydrostatic_bulk_modulus_GPa": 199}, "structure": {"cell": {"a": 7.647, "b": 7.881, "c": 3.942}, "sites": [["Mn", "2a", 0, 0, 0], ["Mn", "4j", 0, 0.2608, 0.5], ["Pt", "2b", 0.5, 0, 0], ["Pt", "4e", 0.25, 0.25, 0], ["Pt", "4h", 0.2366, 0, 0.5]], "relaxed_in": "r²SCAN", "starting_structure": "a calculated one from the Open Quantum Materials Database"}, "ground_state": {"method": "r²SCAN", "program": "dft", "energy_above_hull_meV_per_atom": 0, "magnetic_order": "ferrimagnetic"}, "notes_on_the_results": {"notes": ["With 2% less and more volume (steps of 0.02 in ln V), and the shape and atoms relaxed, in the same magnetic order, the pressure changes by +4.19 and −3.77 GPa, which is a bulk modulus of 199 GPa. Each 1% of volume changes a by 0.30%, b by 0.31% and c by 0.38%.", "The integral of the spin density's size, which is 1.68 μB per atom, changes by −0.81% when squeezed and by +0.78% when stretched, so d ln m/d ln V is 0.40. The net moment changes by +0.004 and −0.001 μB per formula unit."]}, "run_times": {"this_property": ["r²SCAN relaxation in a fixed cell, 6 runs (8 atoms, 800 k-points, spin-polarised): from 16 s (1 step) to 29 s (3 steps) on 16 vCPUs (AMD EPYC), summing to 2.2 min."]}}